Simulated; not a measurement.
{"material": "amorphous Ge₅₅Si₄₅ oxide", "family": "optical oxide films and glasses", "design": {"base": "Si", "second": "Ge", "second_percent": 55, "third": null, "third_percent": 0, "fourth": null, "fourth_percent": 0}, "nominal_atomic_percent": {"Ge": 18.33, "O": 66.67, "Si": 15.0}, "method": "One cell of this glass, which learned potentials quenched from the melt and DFT then relaxed. One cell's values scatter about the glass's. Springs kept the hot anions from pairing. So fast a quench leaves more disorder than a real glass has, and the composition may really crystallise or unmix. VASP then calculated the cells in r²SCAN+rVV10 at one k-point, without spin. A cell counts as relaxed if no force is over 0.15 eV/Å. A learned potential proposes how the ions follow a strain or a field, and directions in which it slides are pinned. That can leave one cell's modulus a fifth too high. The moduli are Voigt's averages, an upper bound. Neighbours are counted within 1.32 times the cation's usual distance to its three nearest anions, and their means are over the cations. The mean bond length averages each kind of bond's median. The formation energy is from the elements' crystals and molecules, whose runs had their own cutoff and k-meshes, with no correction. The electrons' responses are plain r²SCAN's. The spectrum is of independent electrons on a finer mesh, with the empty bands raised by HSE06's shift. Tauc's line is fitted where α is 30,000 to 200,000 per cm, and no gap is given where it ends well below the cells' lowest transitions. The index is at 633 nm, from ε∞ in a finite field, with that spectrum's dispersion.", "check_against_measurements": {"summary": "Against measurements on dense films and bulk glasses of oxides and oxynitrides, this method's mean error, and its root-mean-square error in a change, were: density 1% low and 5% (45 cases); Young's modulus 18% low and 21% (29 cases); index 1% high and 3% (34 cases); dielectric constant κ 3% low and 37% (76 cases); Tauc gap 13% low and 23% (31 cases, and 1 with no value). Over amorphous materials of all sorts, they were 1% high and 2% for 50 bond lengths, and 1% high and 13% for 53 coordination numbers. No formation energy or thermal conductivity was compared.", "properties": {"density": {"bar": "met", "least_change_taken_as_resolved": "12%"}, "Young's modulus": {"bar": "missed, with an error in a change of 21% (23% among films), against a bar of 11% and 64% for predicting no change", "least_change_taken_as_resolved": "26%"}, "refractive index": {"bar": "missed, with an error in a change of 4.1% among films, against a bar of 3.5% and 19% for predicting no change", "least_change_taken_as_resolved": "7%"}, "dielectric constant κ": {"bar": "missed, with an error in a change of 37% (45% among films), against a bar of 15% and 90% for predicting no change", "least_change_taken_as_resolved": "57%"}, "Tauc gap": {"bar": "missed, with an error in a change of 23%, against a bar of 9% and 39% for predicting no change", "least_change_taken_as_resolved": "26%"}, "mean bond length": {"bar": "missed, with an error in a change of 2.7% among films, against a bar of 2% and 22% for predicting no change", "least_change_taken_as_resolved": "4%"}, "mean coordination number": {"bar": "missed, with an error in a change of 13% (15% among films), against a bar of 10% and 69% for predicting no change", "least_change_taken_as_resolved": "17%"}}}, "atoms_in_the_cell": {"Ge": 19, "O": 68, "Si": 15}, "density_g_per_cm3": 2.717, "youngs_modulus_gpa": 43.519, "mean_coordination": 4.0, "mean_bond_length_angstrom": 1.694, "formation_energy_ev_per_atom": -2.256, "bulk_modulus_gpa": 27.41, "shear_modulus_gpa": 17.614, "failures": [], "structure_from_the_learned_potential": {"cubic_cell_side_angstrom": 12.125, "positions_angstrom": {"Ge": [[6.28, 1.371, 6.615], [10.05, 5.367, 10.807], [5.084, 7.595, 5.806], [2.671, 8.296, 0.236], [2.307, 6.294, 2.372], [10.39, 11.321, 4.199], [3.676, 3.675, 2.01], [4.417, 0.462, 10.66], [11.097, 11.992, 1.251], [11.377, 3.644, 4.23], [8.24, 7.826, 12.036], [8.936, 1.794, 4.862], [11.266, 7.152, 1.902], [11.155, 6.258, 6.233], [3.735, 2.908, 6.192], [11.706, 8.464, 8.38], [5.379, 10.424, 6.486], [5.512, 1.264, 1.27], [3.024, 9.735, 4.814]], "O": [[6.076, 2.185, 8.148], [11.593, 7.653, 5.265], [2.232, 2.69, 5.431], [4.849, 4.185, 3.219], [9.878, 0.413, 5.332], [10.267, 10.504, 0.866], [0.578, 6.401, 2.51], [11.893, 4.943, 5.312], [7.702, 2.135, 6.007], [8.842, 3.481, 1.8], [2.93, 7.872, 1.917], [11.013, 10.206, 5.343], [11.603, 6.069, 10.454], [7.21, 1.553, 1.041], [3.47, 8.15, 5.383], [2.384, 0.518, 3.913], [9.983, 5.957, 1.959], [8.84, 8.893, 10.792], [3.583, 10.385, 3.284], [3.492, 2.737, 7.894], [4.292, 4.512, 5.811], [5.498, 11.802, 9.515], [6.5, 11.758, 6.567], [5.845, 6.857, 9.762], [8.524, 7.49, 8.587], [0.526, 9.251, 7.153], [10.837, 8.609, 2.738], [4.586, 2.713, 0.903], [2.731, 12.075, 10.885], [4.86, 0.575, 2.755], [5.036, 4.518, 8.987], [3.998, 7.837, 11.383], [6.524, 7.564, 0.066], [9.436, 4.996, 9.215], [10.49, 4.205, 12.048], [5.468, 6.434, 4.555], [8.386, 1.33, 3.28], [11.246, 7.783, 0.25], [1.307, 9.594, 4.661], [2.935, 5.071, 1.261], [4.461, 2.161, 10.241], [6.076, 9.04, 5.63], [3.782, 10.877, 5.93], [11.363, 3.878, 2.486], [2.335, 2.825, 2.736], [5.161, 9.721, 8.065], [8.564, 8.56, 1.447], [0.261, 8.522, 9.98], [9.138, 10.494, 3.265], [2.716, 12.034, 1.401], [2.909, 5.8, 3.935], [11.533, 11.889, 2.962], [5.206, 0.09, 0.035], [5.833, 9.424, 10.578], [0.394, 12.062, 0.21], [7.649, 10.101, 8.828], [11.677, 6.77, 7.85], [4.89, 1.728, 5.619], [10.216, 9.395, 8.521], [7.2, 5.429, 7.894], [9.479, 5.879, 6.639], [9.921, 1.173, 1.053], [5.0, 6.765, 7.335], [1.989, 9.88, 0.054], [1.532, 7.103, 11.799], [8.762, 6.226, 11.603], [0.187, 2.163, 4.201], [9.788, 3.3, 4.831]], "Si": [[4.798, 2.921, 8.85], [4.387, 5.238, 4.367], [8.789, 8.982, 9.173], [5.533, 7.884, 10.962], [6.077, 10.302, 9.266], [10.157, 4.386, 1.52], [1.792, 2.022, 4.036], [0.099, 7.389, 11.133], [1.944, 11.51, 0.091], [3.403, 11.938, 2.85], [5.756, 5.886, 8.472], [0.059, 9.145, 5.587], [8.616, 1.871, 1.772], [9.677, 9.551, 2.049], [8.715, 5.952, 8.087]]}}, "structure_relaxed_by_dft": {"cubic_cell_side_angstrom": 12.087, "positions_angstrom": {"Ge": [[6.252, 1.369, 6.588], [10.014, 5.343, 10.767], [5.08, 7.558, 5.765], [2.667, 8.271, 0.263], [2.305, 6.267, 2.387], [10.35, 11.31, 4.199], [3.648, 3.641, 1.996], [4.408, 0.447, 10.621], [11.055, 11.967, 1.239], [11.355, 3.636, 4.218], [8.208, 7.795, 12.013], [8.9, 1.819, 4.844], [11.232, 7.153, 1.921], [11.135, 6.237, 6.221], [3.708, 2.884, 6.18], [11.707, 8.441, 8.355], [5.373, 10.386, 6.445], [5.499, 1.251, 1.26], [3.015, 9.696, 4.766]], "O": [[6.048, 2.192, 8.117], [11.529, 7.641, 5.247], [2.207, 2.699, 5.402], [4.833, 4.113, 3.216], [9.846, 0.447, 5.332], [10.207, 10.486, 0.865], [0.577, 6.397, 2.545], [11.885, 4.928, 5.302], [7.648, 2.17, 5.968], [8.81, 3.493, 1.8], [2.942, 7.846, 1.943], [10.982, 10.198, 5.345], [11.548, 6.082, 10.414], [7.189, 1.564, 1.018], [3.464, 8.112, 5.34], [2.374, 0.497, 3.914], [9.958, 5.948, 1.97], [8.812, 8.866, 10.771], [3.587, 10.342, 3.237], [3.459, 2.706, 7.884], [4.313, 4.474, 5.814], [5.482, 11.768, 9.456], [6.499, 11.72, 6.541], [5.829, 6.85, 9.724], [8.515, 7.452, 8.575], [0.559, 9.226, 7.117], [10.808, 8.618, 2.75], [4.551, 2.683, 0.873], [2.726, 12.02, 10.841], [4.852, 0.584, 2.757], [5.001, 4.511, 8.966], [3.972, 7.81, 11.344], [6.489, 7.537, 0.08], [9.397, 4.955, 9.178], [10.475, 4.193, 12.014], [5.478, 6.386, 4.526], [8.364, 1.328, 3.261], [11.204, 7.777, 0.263], [1.298, 9.552, 4.606], [2.919, 5.052, 1.255], [4.455, 2.151, 10.226], [6.078, 9.003, 5.586], [3.773, 10.84, 5.888], [11.349, 3.859, 2.472], [2.296, 2.799, 2.715], [5.143, 9.678, 8.025], [8.529, 8.53, 1.464], [0.302, 8.51, 9.96], [9.084, 10.485, 3.274], [2.715, 12.034, 1.388], [2.912, 5.743, 3.94], [11.494, 11.862, 2.952], [5.206, 0.061, 0.029], [5.808, 9.405, 10.548], [0.39, 12.03, 0.202], [7.63, 10.055, 8.789], [11.677, 6.743, 7.83], [4.843, 1.684, 5.599], [10.209, 9.359, 8.505], [7.16, 5.416, 7.848], [9.456, 5.864, 6.613], [9.896, 1.198, 1.038], [4.956, 6.748, 7.303], [1.975, 9.852, 0.094], [1.52, 7.072, 11.803], [8.727, 6.196, 11.574], [0.162, 2.129, 4.196], [9.748, 3.33, 4.803]], "Si": [[4.77, 2.913, 8.834], [4.398, 5.183, 4.359], [8.777, 8.947, 9.149], [5.509, 7.862, 10.932], [6.061, 10.262, 9.225], [10.136, 4.381, 1.52], [1.767, 1.996, 4.022], [0.101, 7.381, 11.112], [1.935, 11.482, 0.092], [3.399, 11.904, 2.838], [5.719, 5.872, 8.439], [0.061, 9.124, 5.558], [8.589, 1.883, 1.757], [9.629, 9.54, 2.062], [8.68, 5.919, 8.054]]}}, "run_times": ["melt and quench on the learned potential PET-MAD-S 1.6 (with VASP's single points, to correct its pressure), 6 runs (99 to 102 atoms): 5,600 to 10,255 s each on 4 vCPUs (AMD EPYC).", "r²SCAN+rVV10 relaxation in VASP, 6 runs (99 to 102 atoms): 1,015 to 1,703 s each on 16 vCPUs (AMD EPYC).", "r²SCAN response to a field in VASP, 4 runs (99 to 102 atoms): 1,238 to 4,645 s each on 16 vCPUs (AMD EPYC, Intel Xeon).", "r²SCAN+rVV10 force constants in VASP, 4 runs (99 to 102 atoms): 1,133 to 1,757 s each on 16 vCPUs (AMD EPYC, Intel Xeon).", "r²SCAN+rVV10 elastic constants in VASP, 6 runs (99 to 102 atoms): 2,015 to 5,073 s each on 16 vCPUs (AMD EPYC, Intel Xeon).", "HSE06 levels in VASP, 4 runs (99 to 102 atoms): 249 to 326 s each on 16 vCPUs (AMD EPYC).", "r²SCAN optical spectrum in VASP, 4 runs (99 to 102 atoms): 553 to 929 s each on 16 vCPUs (AMD EPYC, Intel Xeon).", "r²SCAN response to a field in VASP (again, by damped steps, as the Born charges had missed their sum rule) (99 atoms): 3,111 s on 16 vCPUs (AMD EPYC)."]}